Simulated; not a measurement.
{"formula": "KOH", "space_group": "P2_1/c", "property": "relaxed structure and ground state", "method": {"name": "BEEF-vdW", "program": "VASP 6.6.1", "in_general": "The crystal is relaxed with density functional theory in VASP, a plane-wave PAW code, using BEEF-vdW, a nonlocal van der Waals functional that was trained on molecules, solids and surfaces, with spin. DFT starts from a learned potential's guess (PET-MAD or PET-OMat) where that lies near the starting structure, and from the starting structure too where the guess goes far. A few collinear magnetic orders are tried wherever a moment survives, and the relaxation keeps the starting symmetry unless such an order lowers it. All this is at 0 K, for perfectly ordered crystals, without zero-point energy, spin–orbit coupling or a Hubbard U. VASP gives the energies, forces and stresses, and our own optimiser moves the atoms and the cell, with the stress corrected for the finite cutoff.", "caveats": ["When hot, KOH is cubic, with its OH ions oriented at random. This is an ordered monoclinic form."]}, "structure": {"cell": {"a": 6.307, "b": 4.081, "c": 8.152, "beta": 115.11}, "sites": [["K", "4e", 0.211, 0.238, 0.4416], ["O", "4e", 0.2651, 0.7214, 0.2272], ["H", "4e", 0.4009, 0.6711, 0.7269]], "relaxed_in": "BEEF-vdW", "starting_structure": "a measured one, of the deuterated compound, from the Crystallography Open Database", "before_relaxation": {"space_group": "P2_1/c", "cell": {"a": 5.903, "b": 3.942, "c": 7.922, "beta": 113.95}, "sites": [["K", "4e", 0.205, 0.243, 0.441], ["O", "4e", 0.266, 0.736, 0.211], ["H", "4e", 0.431, 0.639, 0.737]]}}, "values": {"volume_Å3_per_atom": 15.83, "density_g_per_cm3": 1.96, "formation_energy_eV_per_atom": -1.343, "band_gap_eV": 3.69, "least_direct_gap_eV": 3.69, "magnetic_order": "none"}, "measured": ["Measured at an unlisted temperature: a = 5.903 Å, b = 3.942 Å, c = 7.922 Å and β = 113.95° (Mach et al., Zeitschrift für anorganische und allgemeine Chemie 553, 187, 1987; COD 1538672). That crystal had deuterium in place of hydrogen. The relaxed volume is 12.8% larger. In the measured cell, the relaxed fractional coordinates put every atom but H within 0.15 Å of its measured place, and every H within 0.21 Å."], "notes_on_the_results": {"notes": ["Relaxed KOH: space group P2_1/c, 12 atoms in the primitive cell, 15.83 Å³ per atom, 1.96 g/cm³", "Neighbours: K has 6 O at 2.72 to 3.27 Å [KO₆ octahedron, uneven bonds, angles 66 to 102°]. O has 1 H at 0.96 Å and 6 K at 2.72 to 3.27 Å. H has 1 O at 0.96 Å, and faces 1 O at 2.54 Å (O–H···O 165°). The shortest K–K distance is 3.73 Å.", "The strongest bonds, judged by their lengths, form layers, and the shortest contact between those is H–H at 2.34 Å. Between atoms other than H it is K–O at 3.27 Å. The longer bonds between the layers would make it count as three-dimensional if all were about 0.1 Å shorter, so calling it layered says little about how firmly the layers hold.", "DFT ends in this structure both from the starting structure and from a learned potential's guess.", "Formation energy: −1.343 eV per atom, from bcc K (space group Im-3m), O₂ molecules and H₂ molecules.", "Magnetism: no moments survive from a start with parallel spins.", "Band gap (BEEF-vdW): 3.69 eV, direct, at Γ."]}, "run_times": {"this_calculation": ["VASP, BEEF-vdW single point, 3 runs (12 atoms): from 60 s to 2.6 min (both of those: 36 k-points, spin-polarised, light settings) on 16 vCPUs, summing to 5.0 min.", "The learned potential PET-OMat, finite-difference Hessian to precondition DFT's relaxation, 4 runs (12 atoms): 7 to 10 s each on 4 vCPUs, summing to 35 s.", "VASP, BEEF-vdW relaxation, 4 runs (12 atoms): from 80 s (32 k-points, 3 steps) to 7.8 min (36 k-points, 15 steps) on 16 vCPUs, summing to 15 min.", "VASP, BEEF-vdW single point with band energies (12 atoms, 50 k-points, bands at 130 k-points): 1.9 min on 16 vCPUs (Intel Xeon).", "Together these used 5.8 vCPU-hours."]}}